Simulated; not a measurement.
{"formula": "Mg3HfRh4", "space_group": "R-3m", "property": "orbital make-up of the electronic states", "method": {"name": "r²SCAN, with Löwdin's projections of the states", "program": "our DFT code", "known_error": "In our tests on 61 crystals, our DFT code and VASP agreed within 0.05 eV on a centre and 1 point on a share nine times in ten, but another choice of orbitals often changes a share by 10 to 60% of itself, and typically moves a centre by 0.1 eV, or by 0.3 for an early metal's d and 0.7 for a metal's p."}, "notes": ["Our DFT code projects the states on free atoms' orbitals, made orthogonal by Löwdin's method, and our own script averages over energy, so counts and shares are approximate.", "A shell's centre is the mean energy of the middle 80% of its filled states, over all its element's atoms, and its marks are the means around their 10% and 90% points. Its count includes its share of the bonds, so a formally empty shell has one too.", "Energies are from the Fermi level, and states are counted down to −12 eV, or −17 for Hf 5d. A shell may have gaps between its marks, so its centre is a mean and needn't be a level. Weight in a distant band can pull a mark far out, and the centre too.", "Densities of states are of both spins, and are converged to about 5%, except beside narrow peaks and in dips. Those at the Fermi level are averaged over about 0.1 eV, so beside a steep edge they take in its tail.", "The rest of the states lies in shells that aren't named, such as most elements' outer s, or in no orbital, as between the atoms. Most metals' empty p shells aren't projected on, so their neighbours' counts and shares take in part of that weight.", "These states are calculated without spin–orbit coupling, which would split Hf 5d."], "structure": {"cell": {"a": 4.434, "c": 21.607}, "sites": [["Mg", "3a", 0, 0, 0], ["Mg", "6c", 0, 0, 0.2531], ["Hf", "3b", 0, 0, 0.5], ["Rh", "6c", 0, 0, 0.1255], ["Rh", "6c", 0, 0, 0.3764]], "relaxed_in": "r²SCAN", "starting_structure": "a calculated one from the Alexandria database"}, "values": {"filled_shells": {"Hf 5d": {"electrons_per_atom": 2.9, "centre_eV": -2.96, "lower_mark_eV": -4.5, "upper_mark_eV": -1.1}, "Rh 4d": {"electrons_per_atom": 8.7, "centre_eV": -2.25, "lower_mark_eV": -3.8, "upper_mark_eV": -1.0}}, "states_at_the_fermi_level_per_eV_per_atom": 0.39, "mean_states_per_eV_per_atom_in_ranges_from_the_fermi_level": {"−1.5 to 0 eV": 0.97, "−0.3 to 0 eV": 0.41, "0 to 0.3 eV": 0.33, "0 to 1.5 eV": 0.32}, "shares_at_the_fermi_level_percent": {"Rh 4d": 56, "Hf 5d": 10, "the rest": 34}, "states_at_the_fermi_level_per_eV_per_atom_of_its_element": {"Hf 5d": 0.3, "Rh 4d": 0.43}}, "ground_state": {"method": "r²SCAN", "program": "our DFT code", "energy_above_hull_meV_per_atom": 0, "magnetic_order": "none"}, "notes_on_the_results": {"notes": ["Within 1.5 eV of the Fermi level the density of states, per eV and atom and averaged over about 0.1 eV, is highest (2.03) at −1.45 eV. Within 1.5 eV of the Fermi level it is lowest (0.16) at +0.90 eV."]}, "run_times": {"this_property": ["Our DFT code, r²SCAN single point with density of states (8 atoms, 9×9×9 k-mesh, 17×17×17 k-mesh for the density of states): 14 s on 16 vCPUs (AMD EPYC)."]}}